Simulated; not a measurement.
{"formula": "La2MnInSe5", "space_group": "Cmc2_1", "property": "band gap", "method": {"name": "HSE06, without phonons or spin–orbit coupling", "program": "dft", "known_error": "In our tests on eight chalcogenides of divalent manganese, HSE06 missed the measured gap by 0.3 eV on average, and was about 1 eV too narrow in the one oxide."}, "notes": ["Whether the gap is direct is judged in the zone of the magnetic cell, which is twice as large as the crystal's primitive cell and folds its bands.", "HSE06 can hold up moments and open a false gap in a compound that is really a metal, as many with one d electron or a mixed valence are.", "HSE06 with spin–orbit coupling isn't set up here for magnets.", "Spin–orbit coupling, which is left out, may change this gap.", "The remaining notes are on the crystal's structure and ground state.", "r²SCAN+rVV10 can give a metal moments that are too large, or that the real one lacks, and can choose the wrong order."], "caution": "The crystal's structure or ground state is in some doubt; see the notes after the results.", "values": {"band_gap_eV": 0.05, "gap_type": "indirect", "least_direct_gap_eV": 0.23, "band_gap_with_spin_orbit_eV": null}, "structure": {"cell": {"a": 4.166, "b": 17.356, "c": 12.508}, "sites": [["La", "4a", 0, 0.1182, 0], ["La", "4a", 0, 0.1235, 0.354], ["Mn", "4a", 0, 0.4304, 0.1097], ["In", "4a", 0, 0.1845, 0.689], ["Se", "4a", 0, 0.0054, 0.682], ["Se", "4a", 0, 0.3022, 0.0065], ["Se", "4a", 0, 0.305, 0.3416], ["Se", "4a", 0, 0.3392, 0.6753], ["Se", "4a", 0, 0.4983, 0.9282]], "relaxed_in": "r²SCAN+rVV10", "starting_structure": "a calculated one from the Alexandria database"}, "ground_state": {"method": "r²SCAN+rVV10", "program": "dft", "energy_above_hull_meV_per_atom": 75, "band_gap_eV": 0.0, "magnetic_order": "antiferromagnetic"}, "notes_on_the_results": {"notes": ["The remaining notes are on the crystal's structure and ground state.", "The ground state's bands, in r²SCAN+rVV10, touch or overlap only slightly, and that functional can close a real gap."]}, "run_times": {"this_property": ["HSE06 single point with band energies, 4 runs (36 atoms, 6 k-points, spin-polarised): from 2.7 min to 3.2 min (both of those: bands at 7 k-points) on 32 vCPUs, summing to 12 min.", "PBEsol+U single point, 2 runs (36 atoms, 4 k-points, spin-polarised): 22 to 25 s each on 4 vCPUs (AMD EPYC).", "PBEsol+U search for the lowest filling of the orbitals (36 atoms, 4 k-points, spin-polarised, light settings): 2.1 min on 4 vCPUs (AMD EPYC).", "Together these used 6.7 vCPU-hours."]}}